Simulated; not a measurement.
{"material": "amorphous Co₆₆Nb₁₈Ta₁₆", "nominal_atomic_percent": {"Co": 66.0, "Nb": 18.0, "Ta": 16.0}, "how_its_cells_were_made": "The learned potential PET-OMat-S 1.0 cooled 4 melts of about 100 atoms (starting temperature 2000 to 2300 K) at 15 to 18 K/ps, with its pressure corrected to DFT's, to 45% of their starting temperature, and then to 300 K in a few ps. VASP, in r²SCAN at one k-point, with collinear spin from a ferromagnetic start, then relaxed each glass's atoms and volume at 0 K. So fast a quench leaves more disorder than a real glass has, and the composition may really crystallise or unmix.", "cell": "Number 2 of 4. One cell's values scatter about the glass's.", "atoms_in_the_cell": {"Co": 66, "Nb": 18, "Ta": 16}, "structure": {"method": "A learned potential's quench, relaxed in r²SCAN by VASP.", "cubic_cell_side_angstrom": 10.953, "positions_angstrom": {"Co": [[1.36, 9.03, 2.28], [9.76, 7.57, 9.65], [10.74, 2.79, 10.7], [2.19, 9.46, 6.24], [9.37, 3.58, 3.86], [9.15, 9.88, 5.61], [1.29, 7.08, 10.08], [3.97, 5.84, 10.68], [5.08, 0.88, 8.79], [4.23, 5.1, 8.32], [9.44, 0.48, 10.68], [0.27, 2.14, 4.53], [7.88, 0.76, 1.44], [10.03, 10.35, 1.92], [2.43, 3.5, 5.1], [9.87, 5.97, 3.94], [1.32, 5.82, 5.45], [2.56, 0.63, 7.74], [9.12, 7.59, 7.08], [8.25, 7.6, 4.59], [4.47, 8.12, 6.56], [4.78, 10.09, 10.54], [1.87, 2.6, 9.0], [8.41, 1.68, 8.93], [0.88, 4.91, 0.84], [3.08, 5.56, 3.8], [4.45, 7.43, 9.02], [3.76, 5.37, 6.01], [0.89, 2.21, 6.8], [6.17, 10.0, 1.44], [0.98, 7.02, 3.47], [0.52, 8.65, 8.18], [5.01, 6.14, 2.26], [8.95, 1.1, 3.95], [10.0, 8.39, 3.29], [6.23, 5.76, 9.67], [8.13, 3.51, 7.16], [7.39, 2.88, 2.24], [7.05, 10.58, 9.98], [4.41, 8.65, 2.32], [5.82, 4.25, 6.31], [3.09, 0.84, 10.12], [3.16, 8.42, 0.06], [5.57, 9.17, 4.26], [3.31, 10.46, 3.94], [9.66, 4.49, 1.64], [8.08, 6.26, 0.2], [6.93, 0.26, 5.25], [0.85, 0.51, 0.85], [4.67, 1.93, 5.09], [0.05, 6.15, 7.99], [7.4, 7.98, 9.11], [6.01, 6.4, 7.34], [6.28, 1.83, 6.92], [3.33, 4.31, 1.6], [2.31, 0.97, 5.48], [10.19, 5.27, 10.2], [7.04, 7.76, 2.44], [0.34, 10.76, 6.78], [4.47, 1.96, 1.23], [7.17, 10.85, 7.62], [1.79, 4.41, 7.24], [4.09, 3.15, 10.03], [7.83, 5.44, 5.51], [6.28, 1.75, 10.81], [5.6, 9.31, 8.48]], "Nb": [[4.57, 10.6, 6.28], [5.74, 7.64, 0.33], [3.12, 10.68, 1.44], [0.06, 8.02, 5.68], [10.39, 3.47, 8.46], [9.27, 9.82, 8.42], [0.46, 10.6, 4.08], [10.25, 4.52, 5.95], [4.84, 3.85, 3.53], [5.66, 6.6, 4.64], [0.5, 9.27, 10.8], [3.72, 2.73, 7.27], [2.99, 8.0, 4.48], [2.41, 6.98, 7.44], [9.33, 1.36, 6.45], [1.97, 4.83, 9.62], [2.04, 2.58, 0.59], [10.21, 1.96, 2.08]], "Ta": [[5.55, 0.77, 3.15], [7.25, 2.84, 4.8], [6.23, 3.41, 8.79], [2.87, 9.5, 8.8], [7.63, 5.38, 2.77], [0.9, 4.42, 3.2], [10.34, 6.93, 1.35], [8.35, 3.48, 10.79], [2.48, 6.67, 1.6], [0.44, 0.69, 9.14], [5.73, 4.29, 0.73], [8.46, 9.04, 0.46], [8.38, 5.66, 8.36], [6.99, 8.71, 6.39], [7.96, 9.9, 3.37], [2.54, 1.9, 3.21]]}}, "density": {"method": "The volume that VASP's r²SCAN gave after the learned potential's quench.", "known_error": "Against 31 measured amorphous metals it was 3% high on average, and its root-mean-square error in a change was 9%.", "g_per_cm3": 10.7}}